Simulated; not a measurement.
{"formula": "C12H17ClFNO", "space_group": "P2_1", "property": "electric field gradients and quadrupole couplings", "method": {"name": "r²SCAN+rVV10", "program": "dft", "known_error": "In our tests on 74 crystals, 83 quadrupole couplings of various elements lay typically 10% from the measured ones, and within 25% four times in five, though small ones can be far off."}, "notes": ["The gradients are for atoms at rest. Vzz is the tensor's principal value of largest size. A coupling is the size of eQVzz/h, for the isotope's tabulated quadrupole moment Q (Stone, IAEA, INDC(NDS)-0833, 2021). A site's number counts its element's sites in the structure's order.", "Our tests had no ²H, and no ¹⁴N in a molecule. Where water or a CH₃, NH₃ or NH₄ group turns, a measured coupling is an average, and can be far smaller.", "The remaining notes are on the crystal's structure and ground state.", "In a crystal of molecules, the gap in r²SCAN+rVV10 was typically 35 to 45% narrower than by G₀W₀ in our tests."], "caution": "Some of these results are doubtful; see the notes after them.", "structure": {"cell": {"a": 7.678, "b": 5.866, "c": 12.879, "beta": 96.36}, "sites": [["C", "2a", 0.037, 0, 0.1652], ["C", "2a", 0.0503, 0.443, 0.6508], ["C", "2a", 0.0926, 0.8566, 0.089], ["C", "2a", 0.1006, 0.4153, 0.7691], ["C", "2a", 0.1139, 0.2153, 0.1792], ["C", "2a", 0.1269, 0.8385, 0.3866], ["C", "2a", 0.188, 0.3285, 0.5923], ["C", "2a", 0.2221, 0.9234, 0.0281], ["C", "2a", 0.2459, 0.2843, 0.1201], ["C", "2a", 0.2816, 0.5229, 0.7979], ["C", "2a", 0.297, 0.1357, 0.0459], ["C", "2a", 0.418, 0.4012, 0.7417], ["H", "2a", 0.0344, 0.6889, 0.0769], ["H", "2a", 0.0436, 0.6255, 0.6314], ["H", "2a", 0.0743, 0.3318, 0.2376], ["H", "2a", 0.1143, 0.2317, 0.7842], ["H", "2a", 0.1545, 0.8585, 0.4717], ["H", "2a", 0.1639, 0.3592, 0.5084], ["H", "2a", 0.1892, 0.1452, 0.6067], ["H", "2a", 0.2428, 0.5447, 0.3672], ["H", "2a", 0.2298, 0.9305, 0.3511], ["H", "2a", 0.2657, 0.8131, 0.969], ["H", "2a", 0.2787, 0.7048, 0.7778], ["H", "2a", 0.3089, 0.449, 0.1322], ["H", "2a", 0.3209, 0.5081, 0.8816], ["H", "2a", 0.3903, 0.5755, 0.6016], ["H", "2a", 0.4276, 0.2213, 0.7632], ["H", "2a", 0.4519, 0.3063, 0.5898], ["H", "2a", 0.4532, 0.9802, 0.2429], ["O", "2a", 0.1229, 0.6047, 0.3579], ["N", "2a", 0.3692, 0.4099, 0.6264], ["Cl", "2a", 0.4943, 0.4048, 0.3958], ["F", "2a", 0.4261, 0.1993, 0.988]], "relaxed_in": "r²SCAN+rVV10", "starting_structure": "a measured one from the Crystallography Open Database"}, "values": {"sites": {"C1": {"Vzz_1e21_V_per_m2": 2.57, "asymmetry": 0.31}, "C2": {"Vzz_1e21_V_per_m2": -0.44, "asymmetry": 0.83}, "C3": {"Vzz_1e21_V_per_m2": 2.97, "asymmetry": 0.04}, "C4": {"Vzz_1e21_V_per_m2": -0.55, "asymmetry": 0.22}, "C5": {"Vzz_1e21_V_per_m2": 3.01, "asymmetry": 0.15}, "C6": {"Vzz_1e21_V_per_m2": 3.42, "asymmetry": 0.2}, "C7": {"Vzz_1e21_V_per_m2": 3.86, "asymmetry": 0.24}, "C8": {"Vzz_1e21_V_per_m2": 2.33, "asymmetry": 0.23}, "C9": {"Vzz_1e21_V_per_m2": 2.29, "asymmetry": 0.21}, "C10": {"Vzz_1e21_V_per_m2": -0.76, "asymmetry": 0.69}, "C11": {"Vzz_1e21_V_per_m2": -4.46, "asymmetry": 0.92}, "C12": {"Vzz_1e21_V_per_m2": 3.74, "asymmetry": 0.2}, "H1": {"Vzz_1e21_V_per_m2": 2.83, "asymmetry": 0.07, "isotope": "2H", "quadrupole_coupling_size_MHz": 0.196, "highest_NQR_line_MHz": 0.15}, "H2": {"Vzz_1e21_V_per_m2": 2.62, "asymmetry": 0.0, "isotope": "2H", "quadrupole_coupling_size_MHz": 0.181, "highest_NQR_line_MHz": 0.136}, "H3": {"Vzz_1e21_V_per_m2": 2.75, "asymmetry": 0.06, "isotope": "2H", "quadrupole_coupling_size_MHz": 0.19, "highest_NQR_line_MHz": 0.145}, "H4": {"Vzz_1e21_V_per_m2": 2.63, "asymmetry": 0.05, "isotope": "2H", "quadrupole_coupling_size_MHz": 0.181, "highest_NQR_line_MHz": 0.138}, "H5": {"Vzz_1e21_V_per_m2": 2.61, "asymmetry": 0.07, "isotope": "2H", "quadrupole_coupling_size_MHz": 0.18, "highest_NQR_line_MHz": 0.138}, "H6": {"Vzz_1e21_V_per_m2": 2.63, "asymmetry": 0.08, "isotope": "2H", "quadrupole_coupling_size_MHz": 0.182, "highest_NQR_line_MHz": 0.14}, "H7": {"Vzz_1e21_V_per_m2": 2.66, "asymmetry": 0.05, "isotope": "2H", "quadrupole_coupling_size_MHz": 0.184, "highest_NQR_line_MHz": 0.14}, "H8": {"Vzz_1e21_V_per_m2": 3.44, "asymmetry": 0.15, "isotope": "2H", "quadrupole_coupling_size_MHz": 0.238, "highest_NQR_line_MHz": 0.188}, "H9": {"Vzz_1e21_V_per_m2": 2.65, "asymmetry": 0.07, "isotope": "2H", "quadrupole_coupling_size_MHz": 0.183, "highest_NQR_line_MHz": 0.14}, "H10": {"Vzz_1e21_V_per_m2": 2.94, "asymmetry": 0.07, "isotope": "2H", "quadrupole_coupling_size_MHz": 0.203, "highest_NQR_line_MHz": 0.156}, "H11": {"Vzz_1e21_V_per_m2": 2.67, "asymmetry": 0.01, "isotope": "2H", "quadrupole_coupling_size_MHz": 0.184, "highest_NQR_line_MHz": 0.139}, "H12": {"Vzz_1e21_V_per_m2": 2.89, "asymmetry": 0.06, "isotope": "2H", "quadrupole_coupling_size_MHz": 0.2, "highest_NQR_line_MHz": 0.153}, "H13": {"Vzz_1e21_V_per_m2": 2.75, "asymmetry": 0.02, "isotope": "2H", "quadrupole_coupling_size_MHz": 0.19, "highest_NQR_line_MHz": 0.144}, "H14": {"Vzz_1e21_V_per_m2": 2.54, "asymmetry": 0.03, "isotope": "2H", "quadrupole_coupling_size_MHz": 0.176, "highest_NQR_line_MHz": 0.133}, "H15": {"Vzz_1e21_V_per_m2": 2.67, "asymmetry": 0.05, "isotope": "2H", "quadrupole_coupling_size_MHz": 0.184, "highest_NQR_line_MHz": 0.141}, "H16": {"Vzz_1e21_V_per_m2": 2.9, "asymmetry": 0.07, "isotope": "2H", "quadrupole_coupling_size_MHz": 0.201, "highest_NQR_line_MHz": 0.154}, "H17": {"Vzz_1e21_V_per_m2": 2.68, "asymmetry": 0.08, "isotope": "2H", "quadrupole_coupling_size_MHz": 0.185, "highest_NQR_line_MHz": 0.142}, "O": {"Vzz_1e21_V_per_m2": -16.6, "asymmetry": 0.94, "isotope": "17O", "quadrupole_coupling_size_MHz": 10.2, "highest_NQR_line_MHz": 2.74}, "N": {"Vzz_1e21_V_per_m2": 1.95, "asymmetry": 0.93, "isotope": "14N", "quadrupole_coupling_size_MHz": 0.963, "highest_NQR_line_MHz": 0.947}, "Cl": {"Vzz_1e21_V_per_m2": 4.1, "asymmetry": 0.34, "Vzz_axis": "at 27° to the line to its nearest atom, an H", "isotope": "35Cl", "quadrupole_coupling_size_MHz": 8.1, "highest_NQR_line_MHz": 4.13}, "F": {"Vzz_1e21_V_per_m2": 27.2, "asymmetry": 0.17}}}, "ground_state": {"method": "r²SCAN+rVV10", "program": "dft", "energy_above_hull_meV_per_atom": 151, "magnetic_order": "none"}, "notes_on_the_results": {"notes": ["By Löwdin's projections, Cl's p orbital along the axis of Vzz holds 1.83 electrons, and the two across it 1.94 each on average. These counts move charge from anions to cations, so they compare only between sites with like neighbours, and to about 0.03 electron. In our tests an imbalance of under 0.2 electron followed the gradient poorly.", "Where the asymmetry is near 1, Vzz's sign and axis say little.", "The remaining notes are on the crystal's structure and ground state.", "Its volume ends 6% smaller than in the measured structure from which it began. The calculation leaves out thermal and zero-point expansion."]}, "run_times": {"this_property": ["r²SCAN+rVV10 single point with electric field gradients (66 atoms, 80 k-points): 23 s on 16 vCPUs (AMD EPYC).", "r²SCAN+rVV10 single point (66 atoms, 80 k-points): 37 s on 16 vCPUs (AMD EPYC).", "Together these used 16 vCPU-minutes."]}}